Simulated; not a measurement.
{"formula": "Rh2CrSn", "space_group": "I4/mmm", "property": "magnetic moments under pressure", "method": {"name": "r²SCAN, from cells of slightly less and more volume with the shape and atoms relaxed, at 0 K", "program": "dft", "known_error": "In our tests of r²SCAN on three strongly magnetic metals, the net moment's fall with pressure was within 12% of the measured one in two of them, but three times too small in YFe₂, and in 29 crystals whose d ln m/d ln V was 1 or more, another meta-GGA found no magnetic order in half, and typically differed by a factor of two in the rest."}, "notes": ["The values leave out spin–orbit coupling.", "The remaining notes are on the crystal's structure and ground state.", "r²SCAN can give a metal moments that are too large, or that the real one lacks, and can choose the wrong order."], "structure": {"cell": {"a": 4.108, "c": 7.175}, "sites": [["Rh", "4d", 0, 0.5, 0.25], ["Cr", "2a", 0, 0, 0], ["Sn", "2b", 0, 0, 0.5]], "relaxed_in": "r²SCAN", "starting_structure": "a calculated one from the Materials Project"}, "values": {"log_moment_slope_with_log_volume": 0.85, "hydrostatic_bulk_modulus_GPa": 187}, "ground_state": {"method": "r²SCAN", "program": "dft", "energy_above_hull_meV_per_atom": 0, "magnetic_order": "antiferromagnetic"}, "notes_on_the_results": {"notes": ["With 2% less and more volume (steps of 0.02 in ln V), and the shape and atoms relaxed, in the same magnetic order, the pressure changes by +3.92 and −3.55 GPa, which is a bulk modulus of 187 GPa. Each 1% of volume changes a by 0.38% and c by 0.24%.", "The integral of the spin density's size, which is 0.95 μB per atom, changes by −1.72% when squeezed and by +1.68% when stretched, so d ln m/d ln V is 0.85."]}, "run_times": {"this_property": ["r²SCAN relaxation in a fixed cell, 7 runs (8 atoms, 720 k-points, spin-polarised, 1 step): 8 to 12 s each on 16 vCPUs (AMD EPYC), summing to 74 s."]}}